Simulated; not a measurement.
{"formula": "PdGe", "space_group": "Pnma", "property": "surface energy and work function", "of": {"face": "(0 0 1)", "termination": "Ge, with Pd at 0.72 Å beneath it as cut"}, "method": {"name": "r²SCAN on a slab", "program": "dft"}, "notes": ["The cut breaks 19.5 Pd–Ge (2.49 to 2.65 Å) and 9.7 Pd–Pd (2.99 Å) bonds per nm², for the two new faces together.", "The slab is bare and stoichiometric. A learned potential (PET-OMat) chose its cut and starting positions, from which r²SCAN relaxed it."], "caution": "Some of these results are doubtful; see the notes after them.", "values": {"surface_energy_J_per_m2": null, "work_function_eV": null}, "structure": {"cell": {"a": 5.788, "b": 3.546, "c": 6.291}, "sites": [["Pd", "4c", 0.003, 0.25, 0.1913], ["Ge", "4c", 0.1857, 0.25, 0.5771]], "relaxed_in": "r²SCAN", "starting_structure": "a measured one from the Crystallography Open Database", "slab": {"atoms": 32, "thickness_A": 12.6, "surface_cell": {"a": 5.79, "b": 7.09, "gamma": 90.0}}}, "ground_state": {"method": "r²SCAN", "program": "dft", "energy_above_hull_meV_per_atom": 0, "magnetic_order": "none"}, "notes_on_the_results": {"notes": ["More than 3.5 Å below the face, neighbouring atoms move 1.0 Å against each other as the slab relaxes, so it may no longer be a piece of this crystal. So its figures are unreliable, and none is given as a value."], "on_the_method": {"known_error": "None applies, since it gives no value."}}, "run_times": {"this_property": ["The learned potential PET-OMat, screening and relaxations of candidate slabs, 3 runs (at most 112 atoms): from 30 s (1 face) to 3.4 min (14 faces) on 16 vCPUs, summing to 4.8 min.", "r²SCAN relaxation in a fixed cell, 3 runs (cell with vacuum): from 64 s (24 atoms, 55 k-points, 4 steps) to 10 min (32 atoms, 42 k-points, 12 steps) on 16 vCPUs (AMD EPYC), summing to 13 min.", "r²SCAN single point, 6 runs: from 14 s (8 atoms, 1,792 k-points) to 1.7 min (32 atoms, 80 k-points, cell with vacuum) on 16 vCPUs, summing to 5.3 min.", "Together these used 6.3 vCPU-hours.", "These runs were for 3 cuts of its faces together."]}}